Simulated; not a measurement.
{"formula": "Ni2SiO4", "space_group": "Pnma", "property": "magnetic ground state among collinear orders", "method": {"name": "r²SCAN+U (U = 2.4 eV on Ni)", "program": "dft", "known_error": "On oxides and halides with a U in our tests, it told rightly whether a magnet has a net moment or is an antiferromagnet in 158 of 184, missed measured ordered moments by 0.3 μB on average, and gave an order to 10 of 11 that really have none."}, "notes": ["The moments are spins alone, and a site's is that within a sphere whose radius is about 0.4 of its atom's shortest bond.", "A label such as Ni1 counts that element's sites, in the structure's order.", "In our tests on oxides of divalent Mn or Ni, the gap in r²SCAN with a U was mostly too narrow, by up to 1.8 eV."], "caution": "Some of these results are doubtful; see the notes after them.", "structure": {"cell": {"a": 10.139, "b": 5.92, "c": 4.735}, "sites": [["Ni", "4a", 0, 0, 0], ["Ni", "4c", 0.2268, 0.25, 0.4928], ["Si", "4c", 0.4058, 0.25, 0.9267], ["O", "4c", 0.055, 0.25, 0.7171], ["O", "4c", 0.4065, 0.25, 0.2683], ["O", "8d", 0.163, 0.5301, 0.2744]], "relaxed_in": "r²SCAN+U (U = 2.4 eV on Ni)", "starting_structure": "a measured one from the Crystallography Open Database"}, "values": {"magnetic_order": "antiferromagnetic", "kind_of_order_is_decided_in_this_method": true, "net_moment_μB_per_formula_unit": 0.0, "site_moments_μB": {"Ni1": [1.7, -1.7], "Ni2": [1.72, -1.72], "O1": [0.05, -0.05], "O2": [0.09, -0.09, 0.03, -0.03], "O3": [0.1, -0.1, 0.03, -0.03]}, "list_of_orders": [{"order": "the ground state's order (spins opposed in none of the Ni1–Ni1 pairs at 2.96 Å, half of the Ni1–Ni2 pairs at 3.14 Å, none at 3.59 Å, all at 3.64 Å and 3/4 of the Ni1–Ni1 pairs at 5.59 Å)", "energy_meV_per_magnetic_atom": -4.4}, {"order": "spins opposed in none of the Ni1–Ni1 pairs at 2.96 Å, half of the Ni1–Ni2 pairs at 3.14 Å, half at 3.59 Å, half at 3.64 Å and none of the Ni1–Ni1 pairs at 5.59 Å", "energy_meV_per_magnetic_atom": -3.6}, {"order": "spins opposed in none of the Ni1–Ni1 pairs at 2.96 Å, half of the Ni1–Ni2 pairs at 3.14 Å, half at 3.59 Å, half at 3.64 Å and half of the Ni1–Ni1 pairs at 5.59 Å", "energy_meV_per_magnetic_atom": -3.5}, {"order": "spins opposed in all of the Ni1–Ni1 pairs at 2.96 Å, half of the Ni1–Ni2 pairs at 3.14 Å, half at 3.59 Å, half at 3.64 Å and half of the Ni1–Ni1 pairs at 5.59 Å", "energy_meV_per_magnetic_atom": -2.0}, {"order": "parallel spins", "energy_meV_per_magnetic_atom": 0}]}, "measured": ["The measured magnetic order is antiferromagnetic, at 2 K, by neutron diffraction, on a powder (Colman et al., arXiv:0907.1366, 2009).", "The measured ordered moment of its Ni atoms is 2.08 μB, the larger of two sites' moments, at 2 K, by neutron diffraction, on a powder (Colman et al., arXiv:0907.1366, 2009).", "A real order can be non-collinear, or repeat over a longer distance than any of the few arrangements that are calculated.", "An ordered moment that is measured by neutrons includes the orbital part, and in an antiferromagnet is lowered by zero-point fluctuations of the spins, while a calculated one is the spin within a sphere."], "ground_state": {"method": "r²SCAN+U", "program": "dft", "energy_above_hull_meV_per_atom": 0}, "notes_on_the_results": {"notes": ["By their coarse meshes of k-points, the list's energies can be several meV off.", "Spins are parallel out to 2.96 Å, and opposed in half of the Ni1–Ni2 pairs at 3.14 Å and in none at 3.59 Å.", "This is the lowest state found from 38 collinear starts. The list's distances and energies, per Ni, are from rougher runs with fewer k-points, on the structure relaxed from parallel spins. With the full k-points, and relaxed only where that promised a gain, this state lies 4.4 meV per Ni below parallel spins. The list leaves out further states, from −3.2 up."]}}